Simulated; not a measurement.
{"formula": "Sb4Se3S3", "space_group": "Pmc2_1", "property": "point defect", "of": {"defect": "Te on Sb's site", "site": ["Sb", "2b", 0.5, 0.2098, 0.6225]}, "method": {"name": "HSE06 supercell at one k-point, with the atoms held where r²SCAN+rVV10 left them after a search in PBEsol, and corrected for its size", "program": "VASP 6.6.1, with our DFT code for the band gap and the permittivities, and pydefect 0.10.1 for the correction", "known_error": "Twenty donors' levels were 0.13 eV from measured ones on average, but the eight deeper than 0.1 eV were 0.3 off and the worst 1.2."}, "notes": ["Charges from +1 to −1 were calculated, in a supercell of 60 atoms whose images lie 11.4 Å apart. There, at one mean-value k-point, away from Γ, VASP relaxed 14 defect structures with PBEsol, and then, with r²SCAN+rVV10, the best at each charge that the defect held. A relaxation stops, often at its first step in the second functional, once it is predicted to gain under 4 meV more in the first or 8 meV in the second, and that gain is counted. One that runs out of steps may have up to 50 meV left. The size correction (after Kumagai and Oba) uses a static permittivity of 12 to 130 by axis. Of three sites it is on the one that is lowest at a charge of +1, by 0.09 and 0.13 eV in PBEsol. Its other charges were started only there, and on another site its levels may differ. Of the four sites that Sb has, only three were calculated.", "Only the nearest neighbours are listed, so longer bonds may be left out.", "The remaining notes are on the crystal's structure and ground state.", "Without spin–orbit coupling, a narrow gap in r²SCAN+rVV10 of a compound of Sb, Te, Hg or Tl can be too wide as well as too narrow."], "values": {"host_band_gap_eV": 1.49, "stable_charges": [1, -1], "transition_levels": [{"charges": "+1/-1", "above_valence_band_eV": 1.12, "below_conduction_band_eV": 0.38}]}, "structure": {"cell": {"a": 3.913, "b": 11.407, "c": 11.611}, "sites": [["Sb", "2a", 0, 0.0885, 0], ["Sb", "2a", 0, 0.2937, 0.3222], ["Sb", "2b", 0.5, 0.2098, 0.6225], ["Sb", "2b", 0.5, 0.4212, 0.9395], ["Se", "2a", 0, 0.049, 0.6869], ["Se", "2a", 0, 0.3815, 0.5285], ["Se", "2b", 0.5, 0.1233, 0.4152], ["S", "2a", 0, 0.3099, 0.8472], ["S", "2b", 0.5, 0.1968, 0.0932], ["S", "2b", 0.5, 0.4454, 0.2651]], "relaxed_in": "r²SCAN+rVV10", "starting_structure": "a calculated one from the Materials Project"}, "ground_state": {"method": "r²SCAN+rVV10", "program": "our DFT code", "energy_above_hull_meV_per_atom": 7, "magnetic_order": "none"}, "notes_on_the_results": {"notes": ["VASP then ran HSE06 on three of the defect's structures and on the perfect cell, with the atoms held. Those are the states that were stable in r²SCAN or might become so, and the hybrid hasn't tested any other charge. The valence-band top is the perfect cell's highest level, moved by r²SCAN's step from its k-point to the true top, and the gap of 1.5 eV is HSE06's by our DFT code. These values leave out spin–orbit coupling, which narrows the ground state's gap by 0.05 eV.", "As the Fermi level rises through the gap, the defect's charge goes from +1 to −1. (+1/−1) lies 1.12 eV above the valence-band top and 0.38 eV below the conduction-band bottom. It takes more than one electron at once (negative U), and there the charge 0 lies 0.25 eV higher.", "Counting from the valence-band top, the study from r²SCAN+rVV10's energies, in the same gap, has (+1/−1) at 1.06 eV.", "At a charge of +1, it has 5 Se at 2.54 to 2.96 Å, where Sb had 5 Se at 2.60 to 2.98 Å. At a charge of −1, it has 2 Se at 2.61 Å and 2 S at 3.00 to 3.03 Å, where Sb had 5 Se at 2.60 to 2.98 Å (of which 3 Se are now 3.62 to 4.02 Å away), and lies 1.3 Å off the site."]}, "run_times": {"this_property": ["Our DFT code, r²SCAN single point, 2 runs (20 atoms): 11 s (20 k-points) and 1.7 min (90 k-points) on 4 vCPUs.", "Our DFT code, r²SCAN single point with band energies, 3 runs (20 atoms): from 8 s (48 k-points, bands at 4 k-points) to 37 s (20 k-points, bands at 60 k-points) on 16 vCPUs, summing to 73 s.", "Our DFT code, r²SCAN single point with band energies (20 atoms, 20 k-points, bands at 13 k-points): 23 s on 4 vCPUs (AMD EPYC 9R45).", "Our DFT code, HSE06 single point with band energies (20 atoms, 32 k-points, bands at 2 k-points): 2.9 min on 32 vCPUs (AMD EPYC).", "Our DFT code, r²SCAN DFPT Γ-point phonons, permittivity and Born charges with their ground state (20 atoms, 40 k-points, 160-point k-mesh for the density and further k-points of its own for the field's response): 13 s on one H100 GPU.", "Our DFT code, r²SCAN DFPT Γ-point phonons with their ground state (20 atoms, 162 k-points): 4.8 min on 16 vCPUs (AMD EPYC).", "pydefect, finite-size charge corrections, 15 runs: 2 to 3 s each on 4 vCPUs, summing to 38 s.", "Its runs, timed or not, include those on the perfect crystal, and the semilocal search for the defect's structures."]}}